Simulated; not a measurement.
{"formula": "Ra2LaCu2CoO7", "space_group": "Pmmm", "property": "a calculation that gave no result", "of": {"calculation": "the spins' linear response", "settings": {"transition": "Néel", "functional": "r2SCAN"}}, "method": {"name": "the spins' linear response, for the crystal as relaxed in r²SCAN+U (U = 3 eV on Cu and 2.3 eV on Co)", "program": "dft"}, "notes": ["The remaining notes are on the crystal's structure and ground state.", "Nearly all the compounds of Ra from which the hull is built are copies of like elements' compounds, so a missing competing phase is likelier than usual.", "In our tests on ten oxides and oxychlorides of divalent Cu, the gap in r²SCAN with a U missed measured ones by 0.4 eV on average, and was from 1.0 too narrow to 0.4 too wide.", "r²SCAN+U can choose the wrong magnetic order, or give one to a crystal that really has none.", "Where Cu is beyond divalent, the gap and the moments can be false: r²SCAN with a U gave both to LaCuO₃, whose films are paramagnetic metals (Wang et al., arXiv:2504.07369, 2025)."], "structure": {"cell": {"a": 3.965, "b": 3.936, "c": 12.092}, "sites": [["Ra", "2q", 0, 0, 0.3168], ["La", "1a", 0, 0, 0], ["Cu", "2t", 0.5, 0.5, 0.1457], ["Co", "1h", 0.5, 0.5, 0.5], ["O", "1d", 0.5, 0, 0.5], ["O", "2r", 0, 0.5, 0.1305], ["O", "2s", 0.5, 0, 0.1285], ["O", "2t", 0.5, 0.5, 0.3519]], "relaxed_in": "r²SCAN+U (U = 3 eV on Cu and 2.3 eV on Co)", "starting_structure": "a guess, made by putting other elements into another crystal's structure, with its cell estimated from like compounds, by learned potentials and a fit to DFT's volumes"}, "ground_state": {"method": "r²SCAN+U", "program": "dft", "energy_above_hull_meV_per_atom": 29, "magnetic_order": "antiferromagnetic"}, "notes_on_the_results": {"notes": ["The calculation in r²SCAN gave no ordering temperature. The response leaves out the U with which the crystal was relaxed. The response couldn't be completed, as happens where a moment dies on the finer mesh or the state is unstable, so there are no values."]}, "run_times": {"this_calculation": ["r²SCAN single point (26 atoms, 48 k-points, spin-polarised, light settings): 47 s on 16 vCPUs (Intel Xeon).", "r²SCAN single point with exchange couplings, stopped by an error (26 atoms, 243 k-points, spin-polarised): 19 min on 32 vCPUs (AMD EPYC).", "Together these used 10 vCPU-hours."]}}